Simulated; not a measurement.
{"formula": "Ba2BiSbO6", "space_group": "R-3", "property": "point defect", "of": {"defect": "Bi vacancy"}, "method": {"name": "HSE06 supercell at one k-point, with the atoms held where r²SCAN left them after a search in PBEsol, and corrected for its size", "program": "VASP 6.6.1, with our DFT code for the band gap and the permittivities, and pydefect 0.10.1 for the correction"}, "notes": ["Charges from +1 to −3 were calculated, in a supercell of 60 atoms whose images lie 10.4 Å apart. There, at one mean-value k-point, away from Γ, VASP relaxed 24 defect structures with PBEsol, and then, with r²SCAN, the best at each charge that the defect held. A relaxation stops, often at its first step in the second functional, once it is predicted to gain under 4 meV more in the first or 8 meV in the second, and that gain is counted. One that runs out of steps may have up to 50 meV left. The size correction (after Kumagai and Oba) uses a static permittivity of 29 to 35 by axis.", "At a charge of −1 or above, the vacancy's holes can bond the anions around it in many ways. So further starting structures brought those anions together, or moved one towards the empty site. The most promising new structures, if any, were also relaxed in r²SCAN, and count where it finds them clearly lower. A still lower one isn't ruled out.", "In such a compound of Bi, HSE06's gap may be too wide as well as too narrow, and the levels' depths err with it.", "The remaining notes are on the crystal's structure and ground state.", "With spin–orbit coupling a gap in r²SCAN is usually too narrow, so it needn't be nearer the real one than the gap without."], "caution": "Some of these results are doubtful; see the notes after them.", "structure": {"cell": {"a": 6.08, "c": 14.73}, "sites": [["Ba", "6c", 0, 0, 0.251], ["Bi", "3a", 0, 0, 0], ["Sb", "3b", 0, 0, 0.5], ["O", "18f", 0.027, 0.4679, 0.2448]], "relaxed_in": "r²SCAN", "starting_structure": "a measured one from the Crystallography Open Database"}, "values": {"host_band_gap_eV": 2.87, "stable_charges": null, "transition_levels": [{"charges": "-1/-3", "above_valence_band_eV": 0.43, "below_conduction_band_eV": 2.44}]}, "ground_state": {"method": "r²SCAN", "program": "our DFT code", "energy_above_hull_meV_per_atom": 0, "magnetic_order": "none"}, "notes_on_the_results": {"notes": ["VASP then ran HSE06 on four of the defect's structures and on the perfect cell, with the atoms held. Those are the states that were stable in r²SCAN or might become so, and the hybrid hasn't tested any other charge. The valence-band top is the perfect cell's highest level, moved by r²SCAN's step from its k-point to the true top, and the gap of 2.9 eV is HSE06's by our DFT code. These values leave out spin–orbit coupling, which narrows the ground state's gap by 0.27 eV.", "A carrier is widely spread in the hybrid. In so small a cell its exchange with itself and the size correction then make its level too deep, so that isn't settled.", "A charge of +1 isn't counted, since its last carriers are probably the band's own, which only so small a cell holds near the defect.", "As the Fermi level rises through the gap, the defect's charge seems to go from +1 to −1, then −3. (+1/−1) isn't settled, and came out 0.42 eV above the valence-band top and 2.44 eV below the conduction-band bottom. It takes more than one electron at once (negative U), and there the charge 0 lies 0.41 eV higher by a hydrogen-like estimate. (−1/−3) lies 0.43 eV above the valence-band top and 2.44 eV below the conduction-band bottom. It takes more than one electron at once (negative U), and there the charge −2 lies 0.33 eV higher by a hydrogen-like estimate.", "Counting from the valence-band top, the study from r²SCAN's energies, in the same gap, has (+1/−1) at 0.26 eV; (−1/−3) at 0.57 eV. Not all of that study's levels are settled.", "At a charge of −3, its 6 nearest O (at first 2.32 Å away) move about 0.1 Å outwards. At a charge of −1, its 6 nearest O (at first 2.32 Å away) move about 0.1 Å outwards. At a charge of +1, its 6 nearest O (at first 2.32 Å away) move about 0.1 Å outwards.", "At a charge of +1 a carrier has a wide orbital, which in so small a cell gains up to 0.14 eV too much by exchange with itself, so it may be bound that much less.", "The remaining notes are on the crystal's structure and ground state.", "Without spin–orbit coupling, a wide gap in r²SCAN of an oxide of Bi is typically within about 10% of the measured edge of absorption."], "on_the_method": {"known_error": "This sort of defect wasn't checked systematically, but donors' levels deeper than 0.1 eV were 0.3 eV from measured ones on average, and anion vacancies' 0.5 eV."}}, "run_times": {"this_property": ["Our DFT code, r²SCAN single point (10 atoms, 4×4×4 k-mesh): 6 s on 4 vCPUs (AMD EPYC).", "Our DFT code, HSE06 single point with band energies (10 atoms, 4×4×4 k-mesh, bands at 2 k-points): 34 s on 16 vCPUs (AMD EPYC).", "Our DFT code, r²SCAN single point with band energies (10 atoms, 5×5×5 k-mesh, bands at 4 k-points): 9 s on 4 vCPUs (AMD EPYC).", "Our DFT code, r²SCAN DFPT Γ-point phonons, permittivity and Born charges with their ground state (10 atoms, 4×4×4 k-mesh, further k-points of its own for the field's response): 26 s on 16 vCPUs (AMD EPYC).", "pydefect, finite-size charge corrections, 32 runs: 1 to 3 s each on 4 vCPUs, summing to 65 s.", "Its runs, timed or not, include those on the perfect crystal, and the semilocal search for the defect's structures."]}}